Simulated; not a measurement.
{"formula": "Ta4VMo3", "space_group": "Pmmm", "property": "electric field gradients and quadrupole couplings", "method": {"name": "r²SCAN", "program": "dft", "known_error": "In our tests on 74 crystals, none a known magnet or with a U, 83 quadrupole couplings lay typically 10% from the measured ones, but small ones can be far off, and in four salts with nearly degenerate d orbitals Fe's Mössbauer splittings were mostly 1.6 to 3 times too large."}, "notes": ["The gradients are for atoms at rest. Vzz is the tensor's principal value of largest size. A coupling is the size of eQVzz/h, for the isotope's tabulated quadrupole moment Q (Stone, IAEA, INDC(NDS)-0833, 2021). A site's number counts its element's sites in the structure's order.", "Spin–orbit coupling is left out, which can move the gradients at and beside Ta. In our tests it moved some heavy elements' by next to nothing, and Bi's in Bi₂Se₃ by over half.", "The gradients are those of the magnetic state, whose order, uneven filling of the orbitals or slight distortion can give a site a gradient or an asymmetry that the structure's symmetry forbids. Where it makes a site's atoms differ, the largest is given. An NQR line leaves out the hyperfine field of that order, which would split it.", "The remaining notes are on the crystal's structure and ground state.", "A non-collinear magnetic order, of which none was calculated, may be lower.", "r²SCAN can give a metal moments that are too large, or that the real one lacks, and can choose the wrong order."], "caution": "Some of these results are doubtful; see the notes after them.", "structure": {"cell": {"a": 3.215, "b": 4.534, "c": 9.091}, "sites": [["Ta", "1a", 0, 0, 0], ["Ta", "1c", 0, 0, 0.5], ["Ta", "2r", 0, 0.5, 0.2514], ["V", "1f", 0.5, 0.5, 0], ["Mo", "1h", 0.5, 0.5, 0.5], ["Mo", "2s", 0.5, 0, 0.2455]], "relaxed_in": "r²SCAN", "starting_structure": "a calculated one from the Alexandria database"}, "values": {"sites": {"Ta1": {"Vzz_1e21_V_per_m2": 10.8, "asymmetry": 0.62, "isotope": "181Ta", "quadrupole_coupling_size_MHz": 824, "highest_NQR_line_MHz": 169}, "Ta2": {"Vzz_1e21_V_per_m2": 1.57, "asymmetry": 0.58, "isotope": "181Ta", "quadrupole_coupling_size_MHz": 121, "highest_NQR_line_MHz": 24.9}, "Ta3": {"Vzz_1e21_V_per_m2": -4.82, "asymmetry": 0.91, "isotope": "181Ta", "quadrupole_coupling_size_MHz": 369, "highest_NQR_line_MHz": 72.0}, "V": {"Vzz_1e21_V_per_m2": -0.37, "asymmetry": 0.02, "Vzz_axis": "along b", "isotope": "51V", "quadrupole_coupling_size_MHz": 0.466, "highest_NQR_line_MHz": 0.1}, "Mo1": {"Vzz_1e21_V_per_m2": -1.25, "asymmetry": 0.15, "isotope": "95Mo", "quadrupole_coupling_size_MHz": 0.663, "highest_NQR_line_MHz": 0.198}, "Mo2": {"Vzz_1e21_V_per_m2": -0.86, "asymmetry": 0.08, "isotope": "95Mo", "quadrupole_coupling_size_MHz": 0.457, "highest_NQR_line_MHz": 0.137}}}, "ground_state": {"method": "r²SCAN", "program": "dft", "energy_above_hull_meV_per_atom": 29, "magnetic_order": "antiferromagnetic"}, "notes_on_the_results": {"notes": ["At V, a coarser mesh of k-points changes the gradient by 20%.", "By Löwdin's projections, V's d orbitals hold 3.85 electrons, and dxy + dx²−y² − (dxz + dyz)/2 − dz² is −0.01, with z along the axis of Vzz. These counts move charge from anions to cations, so they compare only between sites with like neighbours, and to about 0.03 electron. A positive imbalance makes Vzz more positive, but uneven p orbitals, which aren't counted, often outweigh it.", "At Ta1, Ta2, Ta3, Mo1 and Mo2, a coarser mesh of k-points may change the gradient by up to a quarter, or by 0.04 × 10²¹ V/m² where it is small.", "Where the asymmetry is near 1, Vzz's sign and axis say little."]}, "run_times": {"this_property": ["r²SCAN single point with electric field gradients, 2 runs (16 atoms, spin-polarised): 40 s (320 k-points) and 69 s (700 k-points) on 16 vCPUs (AMD EPYC).", "r²SCAN single point (16 atoms, 320 k-points, spin-polarised): 51 s on 16 vCPUs (AMD EPYC).", "Together these used 43 vCPU-minutes."]}}